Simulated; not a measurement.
{"material": "amorphous Hf₀.₅Nb₀.₅O₁.₆₄N₀.₄₁ on GaN", "family": "amorphous insulators on GaN and silicon carbide", "design": {"channel": "GaN", "host": "Nb", "guest": "Hf", "share": 0.5, "nitrogen": 0.2}, "what": "one periodic stack of amorphous Hf₀.₅Nb₀.₅O₁.₆₄N₀.₄₁ and GaN(0001), with two interfaces", "formula": "Ga120Hf18Nb18H18N136O66", "method": "Quenched from the melt with the learned potential PET-MAD, and partly relaxed in r²SCAN with the channel's inner planes held. The barriers use this stack's line-up, HSE06 edges for the channel, and dielectric-dependent PBE0 edges for the vibrating glass. The channel is two mirrored halves, whose backs are capped with hydrogen and face each other across a gap.", "check_against_measurements": {"summary": "Barriers for holes were compared with 18 photoemission values from three groups, mostly of simple oxides on GaN. A change of insulator within one group's values was 0.63 eV off, against 1.03 eV for predicting no change, but among the metal oxides alone it was hardly better than predicting no change. Barriers for electrons failed the same check (1.6 eV off, no better than no change), and oxynitrides, the interface's own dipole and the other properties are unchecked.", "properties": {"barrier for holes": {"bar": "missed, with an error in a change of 0.63 eV, where 0.5 was allowed and predicting no change gives 1.03", "least_change_taken_as_resolved": "0.65 eV"}}, "failed": {"barrier for electrons": "an error in a change of 1.63 eV, against a bar of 0.50 and 1.60 for predicting no change"}}, "known_limit": "Against 12 measured cases on GaN and SiC, ten of this method's conduction edges were within about 0.8 eV, as often high as low. MgO's was about 3 eV too low, and that of an oxide of Al and Ti 1.5 eV too high. So a change in the barrier for electrons between insulators was no better than predicting none.", "caveats": ["By our own rule, a cell is partly crystallised if its cations' strongest Bragg peak is over half a perfect crystal's. Glassy ones have 0.15 to 0.4 of it, and some lie between.", "The hybrid's gaps of these glasses can miss those of real films by about 2 eV either way. Silica's is 9.9 eV against a measured 8.9 (Afanas'ev and Stesmans, 2000), and MgO's barriers on GaN are 2.3 eV for holes and 0.1 for electrons, against a measured 1.2 and 2.8 (Supardan and colleagues, 2019)."], "against_photoemission": "This very pair wasn't compared. In the check's HfO₂ on GaN, the barrier for holes is 0.31 eV above the median of 2 series of measurements (whose values span 1.3 eV). Nitrogen moves the valence edge, and this design may miss by another amount.", "quench_ps": 13.8, "partly_crystallised": false, "strongest_bragg_peak_of_the_cations": 0.34, "barriers_ev": {"electrons": 0.416, "holes": 0.208}, "r2scan_gap_at_one_k_point_ev": 2.279, "largest_force_left_ev_angstrom": 0.102, "structure_from_learned_potential": {"lattice_angstrom": [[9.567, 5.524, 0.0], [-9.567, 5.524, 0.0], [0.0, 0.0, 46.674]], "sites_fractional": [["Ga", 0.9986, 0.5044, 0.6031], ["Ga", 0.1654, 0.8341, 0.6031], ["Ga", 0.999, 0.0021, 0.6015], ["Ga", 0.1661, 0.337, 0.6006], ["Ga", 0.3326, 0.6693, 0.5989], ["Ga", 0.3332, 0.1693, 0.5988], ["Ga", 0.5017, 0.5021, 0.5991], ["Ga", 0.6682, 0.8392, 0.6003], ["Ga", 0.4992, 0.0035, 0.6009], ["Ga", 0.6664, 0.3359, 0.6014], ["Ga", 0.8352, 0.6699, 0.6023], ["Ga", 0.8319, 0.1704, 0.5993], ["N", 0.1639, 0.668, 0.5872], ["N", 0.3305, 0.9998, 0.5878], ["N", 0.1643, 0.1686, 0.5877], ["N", 0.3342, 0.5021, 0.5872], ["N", 0.5006, 0.8373, 0.5874], ["N", 0.5014, 0.3356, 0.5862], ["N", 0.6696, 0.6712, 0.5874], ["N", 0.8352, 0.0042, 0.5868], ["N", 0.6649, 0.1698, 0.5864], ["N", 0.8328, 0.5034, 0.5881], ["N", 0.9997, 0.836, 0.5882], ["N", 0.9999, 0.339, 0.5879], ["Ga", 0.1652, 0.6667, 0.5457], ["Ga", 0.3325, 0.999, 0.5457], ["Ga", 0.1658, 0.1666, 0.5455], ["Ga", 0.3334, 0.5, 0.5451], ["Ga", 0.5005, 0.8343, 0.5453], ["Ga", 0.501, 0.3337, 0.5449], ["Ga", 0.668, 0.6675, 0.5455], ["Ga", 0.834, 0.0004, 0.5452], ["Ga", 0.6662, 0.1672, 0.5452], ["Ga", 0.8335, 0.5005, 0.546], ["Ga", 0.0001, 0.8334, 0.5461], ["Ga", 0.0, 0.3349, 0.5457], ["N", 0.0, 0.5, 0.5318], ["N", 0.1667, 0.8333, 0.5318], ["N", 0.0, 0.0, 0.5318], ["N", 0.1667, 0.3333, 0.5318], ["N", 0.3333, 0.6667, 0.5318], ["N", 0.3333, 0.1667, 0.5318], ["N", 0.5, 0.5, 0.5318], ["N", 0.6667, 0.8333, 0.5318], ["N", 0.5, 0.0, 0.5318], ["N", 0.6667, 0.3333, 0.5318], ["N", 0.8333, 0.6667, 0.5318], ["N", 0.8333, 0.1667, 0.5318], ["Ga", 0.0, 0.5, 0.4899], ["Ga", 0.1667, 0.8333, 0.4899], ["Ga", 0.0, 0.0, 0.4899], ["Ga", 0.1667, 0.3333, 0.4899], ["Ga", 0.3333, 0.6667, 0.4899], ["Ga", 0.3333, 0.1667, 0.4899], ["Ga", 0.5, 0.5, 0.4899], ["Ga", 0.6667, 0.8333, 0.4899], ["Ga", 0.5, 0.0, 0.4899], ["Ga", 0.6667, 0.3333, 0.4899], ["Ga", 0.8333, 0.6667, 0.4899], ["Ga", 0.8333, 0.1667, 0.4899], ["N", 0.1667, 0.6667, 0.4761], ["N", 0.3333, 1.0, 0.4761], ["N", 0.1667, 0.1667, 0.4761], ["N", 0.3333, 0.5, 0.4761], ["N", 0.5, 0.8333, 0.4761], ["N", 0.5, 0.3333, 0.4761], ["N", 0.6667, 0.6667, 0.4761], ["N", 0.8333, 1.0, 0.4761], ["N", 0.6667, 0.1667, 0.4761], ["N", 0.8333, 0.5, 0.4761], ["N", 0.0, 0.8333, 0.4761], ["N", 1.0, 0.3333, 0.4761], ["Ga", 0.1667, 0.6667, 0.4342], ["Ga", 0.3333, 1.0, 0.4342], ["Ga", 0.1667, 0.1667, 0.4342], ["Ga", 0.3333, 0.5, 0.4342], ["Ga", 0.5, 0.8333, 0.4342], ["Ga", 0.5, 0.3333, 0.4342], ["Ga", 0.6667, 0.6667, 0.4342], ["Ga", 0.8333, 1.0, 0.4342], ["Ga", 0.6667, 0.1667, 0.4342], ["Ga", 0.8333, 0.5, 0.4342], ["Ga", 0.0, 0.8333, 0.4342], ["Ga", 1.0, 0.3333, 0.4342], ["N", 0.0, 0.5, 0.4205], ["N", 0.1667, 0.8333, 0.4205], ["N", 0.0, 0.0, 0.4205], ["N", 0.1667, 0.3333, 0.4205], ["N", 0.3333, 0.6667, 0.4205], ["N", 0.3333, 0.1667, 0.4205], ["N", 0.5, 0.5, 0.4205], ["N", 0.6667, 0.8333, 0.4205], ["N", 0.5, 0.0, 0.4205], ["N", 0.6667, 0.3333, 0.4205], ["N", 0.8333, 0.6667, 0.4205], ["N", 0.8333, 0.1667, 0.4205], ["Ga", 0.0, 0.5, 0.3786], ["Ga", 0.1667, 0.8333, 0.3786], ["Ga", 0.0, 0.0, 0.3786], ["Ga", 0.1667, 0.3333, 0.3786], ["Ga", 0.3333, 0.6667, 0.3786], ["Ga", 0.3333, 0.1667, 0.3786], ["Ga", 0.5, 0.5, 0.3786], ["Ga", 0.6667, 0.8333, 0.3786], ["Ga", 0.5, 0.0, 0.3786], ["Ga", 0.6667, 0.3333, 0.3786], ["Ga", 0.8333, 0.6667, 0.3786], ["Ga", 0.8333, 0.1667, 0.3786], ["N", 0.1667, 0.6667, 0.3648], ["N", 0.3333, 1.0, 0.3648], ["N", 0.1667, 0.1667, 0.3648], ["N", 0.3333, 0.5, 0.3648], ["N", 0.5, 0.8333, 0.3648], ["N", 0.5, 0.3333, 0.3648], ["N", 0.6667, 0.6667, 0.3648], ["N", 0.8333, 1.0, 0.3648], ["N", 0.6667, 0.1667, 0.3648], ["N", 0.8333, 0.5, 0.3648], ["N", 0.0, 0.8333, 0.3648], ["N", 1.0, 0.3333, 0.3648], ["H", 0.3333, 1.0, 0.343], ["H", 0.1667, 0.1667, 0.343], ["H", 0.3333, 0.5, 0.343], ["H", 0.5, 0.8333, 0.343], ["H", 0.6667, 0.6667, 0.343], ["H", 0.6667, 0.1667, 0.343], ["H", 0.8333, 0.5, 0.343], ["H", 0.0, 0.8333, 0.343], ["H", 1.0, 0.3333, 0.343], ["Ga", 0.003, 0.4987, 0.0007], ["Ga", 0.1696, 0.8362, 0.9972], ["Ga", 0.0005, 0.9974, 0.0005], ["Ga", 0.169, 0.3344, 0.0011], ["Ga", 0.3361, 0.6668, 0.9998], ["Ga", 0.3378, 0.1661, 0.0007], ["Ga", 0.5003, 0.4981, 0.0001], ["Ga", 0.6653, 0.8322, 0.9995], ["Ga", 0.5024, 0.9984, 0.0011], ["Ga", 0.666, 0.3303, 0.0012], ["Ga", 0.8368, 0.6657, 0.0017], ["Ga", 0.837, 0.168, 0.9988], ["N", 0.1688, 0.6689, 0.0123], ["N", 0.335, 0.9994, 0.0139], ["N", 0.1686, 0.1646, 0.0132], ["N", 0.3349, 0.5006, 0.014], ["N", 0.5015, 0.8317, 0.0143], ["N", 0.5002, 0.3317, 0.0147], ["N", 0.6687, 0.667, 0.0129], ["N", 0.8341, 0.9989, 0.0129], ["N", 0.6702, 0.1653, 0.0136], ["N", 0.8357, 0.4981, 0.0143], ["N", 0.0031, 0.8337, 0.014], ["N", 0.0012, 0.3324, 0.0144], ["Ga", 0.1673, 0.6677, 0.0549], ["Ga", 0.3332, 0.9996, 0.0555], ["Ga", 0.1671, 0.1663, 0.0556], ["Ga", 0.3337, 0.5004, 0.0556], ["Ga", 0.5003, 0.833, 0.0558], ["Ga", 0.4999, 0.3331, 0.056], ["Ga", 0.6668, 0.6669, 0.0553], ["Ga", 0.8333, 1.0, 0.0552], ["Ga", 0.6675, 0.1664, 0.0555], ["Ga", 0.8338, 0.4996, 0.0559], ["Ga", 0.0012, 0.8337, 0.0556], ["Ga", 0.9997, 0.3329, 0.0558], ["N", 0.0, 0.5, 0.0694], ["N", 0.1667, 0.8333, 0.0694], ["N", 0.0, 0.0, 0.0694], ["N", 0.1667, 0.3333, 0.0694], ["N", 0.3333, 0.6667, 0.0694], ["N", 0.3333, 0.1667, 0.0694], ["N", 0.5, 0.5, 0.0694], ["N", 0.6667, 0.8333, 0.0694], ["N", 0.5, 0.0, 0.0694], ["N", 0.6667, 0.3333, 0.0694], ["N", 0.8333, 0.6667, 0.0694], ["N", 0.8333, 0.1667, 0.0694], ["Ga", 0.0, 0.5, 0.1113], ["Ga", 0.1667, 0.8333, 0.1113], ["Ga", 0.0, 0.0, 0.1113], ["Ga", 0.1667, 0.3333, 0.1113], ["Ga", 0.3333, 0.6667, 0.1113], ["Ga", 0.3333, 0.1667, 0.1113], ["Ga", 0.5, 0.5, 0.1113], ["Ga", 0.6667, 0.8333, 0.1113], ["Ga", 0.5, 0.0, 0.1113], ["Ga", 0.6667, 0.3333, 0.1113], ["Ga", 0.8333, 0.6667, 0.1113], ["Ga", 0.8333, 0.1667, 0.1113], ["N", 0.1667, 0.6667, 0.125], ["N", 0.3333, 1.0, 0.125], ["N", 0.1667, 0.1667, 0.125], ["N", 0.3333, 0.5, 0.125], ["N", 0.5, 0.8333, 0.125], ["N", 0.5, 0.3333, 0.125], ["N", 0.6667, 0.6667, 0.125], ["N", 0.8333, 1.0, 0.125], ["N", 0.6667, 0.1667, 0.125], ["N", 0.8333, 0.5, 0.125], ["N", 0.0, 0.8333, 0.125], ["N", 1.0, 0.3333, 0.125], ["Ga", 0.1667, 0.6667, 0.1669], ["Ga", 0.3333, 1.0, 0.1669], ["Ga", 0.1667, 0.1667, 0.1669], ["Ga", 0.3333, 0.5, 0.1669], ["Ga", 0.5, 0.8333, 0.1669], ["Ga", 0.5, 0.3333, 0.1669], ["Ga", 0.6667, 0.6667, 0.1669], ["Ga", 0.8333, 1.0, 0.1669], ["Ga", 0.6667, 0.1667, 0.1669], ["Ga", 0.8333, 0.5, 0.1669], ["Ga", 0.0, 0.8333, 0.1669], ["Ga", 1.0, 0.3333, 0.1669], ["N", 0.0, 0.5, 0.1806], ["N", 0.1667, 0.8333, 0.1806], ["N", 0.0, 0.0, 0.1806], ["N", 0.1667, 0.3333, 0.1806], ["N", 0.3333, 0.6667, 0.1806], ["N", 0.3333, 0.1667, 0.1806], ["N", 0.5, 0.5, 0.1806], ["N", 0.6667, 0.8333, 0.1806], ["N", 0.5, 0.0, 0.1806], ["N", 0.6667, 0.3333, 0.1806], ["N", 0.8333, 0.6667, 0.1806], ["N", 0.8333, 0.1667, 0.1806], ["Ga", 0.0, 0.5, 0.2226], ["Ga", 0.1667, 0.8333, 0.2226], ["Ga", 0.0, 0.0, 0.2226], ["Ga", 0.1667, 0.3333, 0.2226], ["Ga", 0.3333, 0.6667, 0.2226], ["Ga", 0.3333, 0.1667, 0.2226], ["Ga", 0.5, 0.5, 0.2226], ["Ga", 0.6667, 0.8333, 0.2226], ["Ga", 0.5, 0.0, 0.2226], ["Ga", 0.6667, 0.3333, 0.2226], ["Ga", 0.8333, 0.6667, 0.2226], ["Ga", 0.8333, 0.1667, 0.2226], ["N", 0.1667, 0.6667, 0.2363], ["N", 0.3333, 1.0, 0.2363], ["N", 0.1667, 0.1667, 0.2363], ["N", 0.3333, 0.5, 0.2363], ["N", 0.5, 0.8333, 0.2363], ["N", 0.5, 0.3333, 0.2363], ["N", 0.6667, 0.6667, 0.2363], ["N", 0.8333, 1.0, 0.2363], ["N", 0.6667, 0.1667, 0.2363], ["N", 0.8333, 0.5, 0.2363], ["N", 0.0, 0.8333, 0.2363], ["N", 1.0, 0.3333, 0.2363], ["H", 0.3333, 1.0, 0.2581], ["H", 0.1667, 0.1667, 0.2581], ["H", 0.3333, 0.5, 0.2581], ["H", 0.5, 0.8333, 0.2581], ["H", 0.6667, 0.6667, 0.2581], ["H", 0.6667, 0.1667, 0.2581], ["H", 0.8333, 0.5, 0.2581], ["H", 0.0, 0.8333, 0.2581], ["H", 1.0, 0.3333, 0.2581], ["N", 0.1466, 0.816, 0.6434], ["Nb", 0.4849, 0.3268, 0.6629], ["O", 0.6754, 0.8015, 0.8598], ["O", 0.1622, 0.4499, 0.9071], ["O", 0.4749, 0.3285, 0.7331], ["O", 0.9839, 0.6522, 0.9113], ["O", 0.9697, 0.4069, 0.8547], ["O", 0.9925, 0.5238, 0.6431], ["N", 0.0202, 0.4355, 0.7992], ["N", 0.7727, 0.3101, 0.6963], ["O", 0.3166, 0.6737, 0.6383], ["N", 0.1553, 0.3246, 0.9607], ["O", 0.075, 0.6537, 0.8585], ["Hf", 0.0029, 0.8191, 0.9338], ["O", 0.7519, 0.2526, 0.7514], ["Nb", 0.1221, 0.0724, 0.8679], ["O", 0.625, 0.5222, 0.8062], ["O", 0.6529, 0.4937, 0.6861], ["Nb", 0.1675, 0.3645, 0.6791], ["O", 0.3023, 0.6242, 0.7883], ["O", 0.6611, 0.8483, 0.9592], ["Nb", 0.8165, 0.4837, 0.941], ["O", 0.0227, 0.558, 0.7478], ["O", 0.9958, 0.4757, 0.9602], ["Nb", 0.6625, 0.1642, 0.661], ["Nb", 0.4811, 0.7959, 0.7803], ["Hf", 0.0054, 0.7293, 0.7399], ["O", 0.6509, 0.8097, 0.7971], ["O", 0.1648, 0.3465, 0.6401], ["N", 0.8058, 0.6111, 0.8588], ["O", 0.4902, 0.0935, 0.7346], ["Hf", 0.3316, 0.4631, 0.8818], ["Hf", 0.8433, 0.4334, 0.7772], ["O", 0.8341, 0.1239, 0.8129], ["Hf", 0.7825, 0.9353, 0.8304], ["O", 0.5315, 0.8434, 0.7421], ["O", 0.7058, 0.0345, 0.6887], ["Nb", 0.8573, 0.1951, 0.7235], ["O", 0.7193, 0.3457, 0.8677], ["Hf", 0.1487, 0.4909, 0.761], ["N", 0.6657, 0.346, 0.961], ["Nb", 0.1361, 0.5658, 0.829], ["O", 0.3574, 0.3775, 0.6851], ["Hf", 0.8234, 0.9977, 0.9345], ["O", 0.342, 0.8418, 0.6871], ["O", 0.3539, 0.2073, 0.6378], ["O", 0.8323, 0.8309, 0.9141], ["Hf", 0.5109, 0.3594, 0.9343], ["N", 0.1737, 0.8664, 0.9574], ["Nb", 0.0643, 0.8349, 0.8072], ["O", 0.5004, 0.1658, 0.9114], ["Nb", 0.6236, 0.2913, 0.7262], ["O", 0.6674, 0.0002, 0.9137], ["O", 0.012, 0.299, 0.7451], ["Nb", 0.33, 0.9648, 0.7131], ["O", 0.8834, 0.8407, 0.812], ["O", 0.5115, 0.0279, 0.6404], ["N", 0.5184, 0.4739, 0.865], ["O", 0.9456, 0.025, 0.8593], ["Hf", 0.6631, 0.6789, 0.6624], ["O", 0.3268, 0.3167, 0.9133], ["O", 0.0053, 0.1666, 0.9158], ["O", 0.8107, 0.0256, 0.7389], ["Nb", 0.8582, 0.0439, 0.665], ["Hf", 0.3582, 0.9885, 0.9362], ["O", 0.5857, 0.642, 0.7523], ["Hf", 0.6771, 0.1782, 0.8975], ["O", 0.4971, 0.1909, 0.6865], ["O", 0.4914, 0.9851, 0.9619], ["O", 0.9869, 0.997, 0.6424], ["O", 0.3768, 0.8476, 0.9129], ["Hf", 0.1742, 0.1747, 0.9385], ["N", 0.8122, 0.1563, 0.6399], ["O", 0.1636, 0.7393, 0.81], ["Nb", 0.2, 0.689, 0.6637], ["O", 0.8468, 0.7829, 0.7439], ["Hf", 0.4604, 0.4928, 0.7235], ["O", 0.6833, 0.8407, 0.6397], ["O", 0.8564, 0.1681, 0.9592], ["N", 0.9879, 0.1925, 0.69], ["O", 0.2687, 0.5396, 0.8483], ["Nb", 0.8129, 0.2593, 0.833], ["Hf", 0.0257, 0.8552, 0.6699], ["O", 0.4963, 0.4795, 0.9618], ["O", 0.8571, 0.3573, 0.9127], ["O", 0.8249, 0.8588, 0.687], ["Hf", 0.7381, 0.6866, 0.7825], ["O", 0.2197, 0.258, 0.8619], ["Hf", 0.6715, 0.6686, 0.8883], ["O", 0.5259, 0.5082, 0.6388], ["O", 0.7346, 0.4707, 0.7465], ["O", 0.1543, 0.978, 0.8377], ["N", 0.1538, 0.5182, 0.6868], ["O", 0.9103, 0.6506, 0.7852], ["Nb", 0.9083, 0.5331, 0.8778], ["O", 0.8718, 0.6647, 0.9623], ["O", 0.1051, 0.9094, 0.7727], ["N", 0.9803, 0.6843, 0.6957], ["Nb", 0.0374, 0.3527, 0.9358], ["O", 0.7008, 0.109, 0.8598], ["N", 0.721, 0.3353, 0.8122], ["Nb", 0.4848, 0.7821, 0.9316], ["O", 0.5556, 0.6738, 0.6974], ["O", 0.2205, 0.8288, 0.7383], ["Hf", 0.8426, 0.5028, 0.6721], ["O", 0.342, 0.1686, 0.9587], ["O", 0.4742, 0.9307, 0.7969], ["Hf", 0.6974, 0.8244, 0.7257], ["O", 0.1454, 0.0086, 0.9069], ["N", 0.485, 0.6465, 0.9064], ["O", 0.9967, 0.9916, 0.9589], ["N", 0.6995, 0.5066, 0.9148], ["O", 0.3641, 0.6778, 0.9605], ["N", 0.667, 0.3348, 0.6429], ["Nb", 0.6467, 0.4537, 0.8421], ["O", 0.1851, 0.9875, 0.6969], ["O", 0.8359, 0.6745, 0.6442], ["O", 0.2841, 0.4666, 0.7363]]}, "structure_after_r2scan": {"lattice_angstrom": [[9.567, 5.524, 0.0], [-9.567, 5.524, 0.0], [0.0, 0.0, 46.674]], "sites_fractional": [["Ga", 0.9975, 0.5048, 0.6032], ["Ga", 0.1638, 0.8336, 0.6034], ["Ga", 0.9971, 0.0021, 0.6017], ["Ga", 0.1646, 0.337, 0.601], ["Ga", 0.3313, 0.6694, 0.5992], ["Ga", 0.3322, 0.1699, 0.5991], ["Ga", 0.5006, 0.5022, 0.5995], ["Ga", 0.6662, 0.8379, 0.6005], ["Ga", 0.4977, 0.0036, 0.6008], ["Ga", 0.6652, 0.3361, 0.6019], ["Ga", 0.8335, 0.6699, 0.6026], ["Ga", 0.8302, 0.1696, 0.5997], ["N", 0.1631, 0.668, 0.5872], ["N", 0.3291, 0.0003, 0.5878], ["N", 0.163, 0.1688, 0.5878], ["N", 0.333, 0.502, 0.5874], ["N", 0.4992, 0.8372, 0.5874], ["N", 0.5004, 0.3362, 0.5863], ["N", 0.6683, 0.6707, 0.5874], ["N", 0.8333, 0.0034, 0.587], ["N", 0.6639, 0.17, 0.5865], ["N", 0.832, 0.5039, 0.5882], ["N", 0.9982, 0.8362, 0.5883], ["N", 0.9985, 0.3388, 0.588], ["Ga", 0.1651, 0.6667, 0.5458], ["Ga", 0.3323, 0.9991, 0.5458], ["Ga", 0.1656, 0.1666, 0.5457], ["Ga", 0.3333, 0.5, 0.5454], ["Ga", 0.5003, 0.8343, 0.5454], ["Ga", 0.501, 0.3338, 0.5451], ["Ga", 0.6679, 0.6674, 0.5456], ["Ga", 0.8337, 0.0004, 0.5454], ["Ga", 0.6661, 0.1674, 0.5453], ["Ga", 0.8333, 0.5006, 0.5462], ["Ga", 0.9998, 0.8334, 0.5463], ["Ga", 0.9998, 0.3349, 0.5459], ["N", 0.0, 0.5, 0.5318], ["N", 0.1667, 0.8333, 0.5318], ["N", 0.0, 0.0, 0.5318], ["N", 0.1667, 0.3333, 0.5318], ["N", 0.3333, 0.6667, 0.5318], ["N", 0.3333, 0.1667, 0.5318], ["N", 0.5, 0.5, 0.5318], ["N", 0.6667, 0.8333, 0.5318], ["N", 0.5, 0.0, 0.5318], ["N", 0.6667, 0.3333, 0.5318], ["N", 0.8333, 0.6667, 0.5318], ["N", 0.8333, 0.1667, 0.5318], ["Ga", 0.0, 0.5, 0.4899], ["Ga", 0.1667, 0.8333, 0.4899], ["Ga", 0.0, 0.0, 0.4899], ["Ga", 0.1667, 0.3333, 0.4899], ["Ga", 0.3333, 0.6667, 0.4899], ["Ga", 0.3333, 0.1667, 0.4899], ["Ga", 0.5, 0.5, 0.4899], ["Ga", 0.6667, 0.8333, 0.4899], ["Ga", 0.5, 0.0, 0.4899], ["Ga", 0.6667, 0.3333, 0.4899], ["Ga", 0.8333, 0.6667, 0.4899], ["Ga", 0.8333, 0.1667, 0.4899], ["N", 0.1667, 0.6667, 0.4761], ["N", 0.3333, 1.0, 0.4761], ["N", 0.1667, 0.1667, 0.4761], ["N", 0.3333, 0.5, 0.4761], ["N", 0.5, 0.8333, 0.4761], ["N", 0.5, 0.3333, 0.4761], ["N", 0.6667, 0.6667, 0.4761], ["N", 0.8333, 1.0, 0.4761], ["N", 0.6667, 0.1667, 0.4761], ["N", 0.8333, 0.5, 0.4761], ["N", 0.0, 0.8333, 0.4761], ["N", 1.0, 0.3333, 0.4761], ["Ga", 0.1667, 0.6667, 0.4342], ["Ga", 0.3333, 1.0, 0.4342], ["Ga", 0.1667, 0.1667, 0.4342], ["Ga", 0.3333, 0.5, 0.4342], ["Ga", 0.5, 0.8333, 0.4342], ["Ga", 0.5, 0.3333, 0.4342], ["Ga", 0.6667, 0.6667, 0.4342], ["Ga", 0.8333, 1.0, 0.4342], ["Ga", 0.6667, 0.1667, 0.4342], ["Ga", 0.8333, 0.5, 0.4342], ["Ga", 0.0, 0.8333, 0.4342], ["Ga", 1.0, 0.3333, 0.4342], ["N", 0.0, 0.5, 0.4205], ["N", 0.1667, 0.8333, 0.4205], ["N", 0.0, 0.0, 0.4205], ["N", 0.1667, 0.3333, 0.4205], ["N", 0.3333, 0.6667, 0.4205], ["N", 0.3333, 0.1667, 0.4205], ["N", 0.5, 0.5, 0.4205], ["N", 0.6667, 0.8333, 0.4205], ["N", 0.5, 0.0, 0.4205], ["N", 0.6667, 0.3333, 0.4205], ["N", 0.8333, 0.6667, 0.4205], ["N", 0.8333, 0.1667, 0.4205], ["Ga", 0.0, 0.5, 0.3786], ["Ga", 0.1667, 0.8333, 0.3786], ["Ga", 0.0, 0.0, 0.3786], ["Ga", 0.1667, 0.3333, 0.3786], ["Ga", 0.3333, 0.6667, 0.3786], ["Ga", 0.3333, 0.1667, 0.3786], ["Ga", 0.5, 0.5, 0.3786], ["Ga", 0.6667, 0.8333, 0.3786], ["Ga", 0.5, 0.0, 0.3786], ["Ga", 0.6667, 0.3333, 0.3786], ["Ga", 0.8333, 0.6667, 0.3786], ["Ga", 0.8333, 0.1667, 0.3786], ["N", 0.1667, 0.6667, 0.3648], ["N", 0.3333, 1.0, 0.3648], ["N", 0.1667, 0.1667, 0.3648], ["N", 0.3333, 0.5, 0.3648], ["N", 0.5, 0.8333, 0.3648], ["N", 0.5, 0.3333, 0.3648], ["N", 0.6667, 0.6667, 0.3648], ["N", 0.8333, 1.0, 0.3648], ["N", 0.6667, 0.1667, 0.3648], ["N", 0.8333, 0.5, 0.3648], ["N", 0.0, 0.8333, 0.3648], ["N", 1.0, 0.3333, 0.3648], ["H", 0.3333, 1.0, 0.343], ["H", 0.1667, 0.1667, 0.343], ["H", 0.3333, 0.5, 0.343], ["H", 0.5, 0.8333, 0.343], ["H", 0.6667, 0.6667, 0.343], ["H", 0.6667, 0.1667, 0.343], ["H", 0.8333, 0.5, 0.343], ["H", 0.0, 0.8333, 0.343], ["H", 1.0, 0.3333, 0.343], ["Ga", 0.0027, 0.4958, 0.0006], ["Ga", 0.1696, 0.8345, 0.9969], ["Ga", 0.9994, 0.9943, 0.0004], ["Ga", 0.1684, 0.3313, 0.0008], ["Ga", 0.3359, 0.6644, 0.9999], ["Ga", 0.3383, 0.1639, 0.0004], ["Ga", 0.4999, 0.4953, 0.9995], ["Ga", 0.6648, 0.8298, 0.9995], ["Ga", 0.502, 0.9959, 0.0012], ["Ga", 0.6653, 0.328, 0.001], ["Ga", 0.8367, 0.6634, 0.0016], ["Ga", 0.8365, 0.1651, 0.9988], ["N", 0.1686, 0.6665, 0.0122], ["N", 0.3352, 0.9977, 0.0139], ["N", 0.1684, 0.1618, 0.0131], ["N", 0.3348, 0.498, 0.0139], ["N", 0.5012, 0.8294, 0.0144], ["N", 0.5, 0.3298, 0.0146], ["N", 0.6683, 0.6645, 0.0128], ["N", 0.8335, 0.9964, 0.0131], ["N", 0.6701, 0.1631, 0.0136], ["N", 0.8355, 0.4958, 0.0143], ["N", 0.0028, 0.8313, 0.0139], ["N", 0.0009, 0.3298, 0.0144], ["Ga", 0.1671, 0.6674, 0.0548], ["Ga", 0.3331, 0.9995, 0.0554], ["Ga", 0.1671, 0.166, 0.0554], ["Ga", 0.3337, 0.5, 0.0555], ["Ga", 0.5002, 0.8328, 0.0558], ["Ga", 0.4997, 0.3329, 0.0559], ["Ga", 0.6666, 0.6666, 0.0552], ["Ga", 0.8332, 0.9997, 0.0552], ["Ga", 0.6675, 0.1663, 0.0554], ["Ga", 0.8337, 0.4993, 0.0558], ["Ga", 0.0012, 0.8334, 0.0555], ["Ga", 0.9997, 0.3327, 0.0558], ["N", 0.0, 0.5, 0.0694], ["N", 0.1667, 0.8333, 0.0694], ["N", 0.0, 0.0, 0.0694], ["N", 0.1667, 0.3333, 0.0694], ["N", 0.3333, 0.6667, 0.0694], ["N", 0.3333, 0.1667, 0.0694], ["N", 0.5, 0.5, 0.0694], ["N", 0.6667, 0.8333, 0.0694], ["N", 0.5, 0.0, 0.0694], ["N", 0.6667, 0.3333, 0.0694], ["N", 0.8333, 0.6667, 0.0694], ["N", 0.8333, 0.1667, 0.0694], ["Ga", 0.0, 0.5, 0.1113], ["Ga", 0.1667, 0.8333, 0.1113], ["Ga", 0.0, 0.0, 0.1113], ["Ga", 0.1667, 0.3333, 0.1113], ["Ga", 0.3333, 0.6667, 0.1113], ["Ga", 0.3333, 0.1667, 0.1113], ["Ga", 0.5, 0.5, 0.1113], ["Ga", 0.6667, 0.8333, 0.1113], ["Ga", 0.5, 0.0, 0.1113], ["Ga", 0.6667, 0.3333, 0.1113], ["Ga", 0.8333, 0.6667, 0.1113], ["Ga", 0.8333, 0.1667, 0.1113], ["N", 0.1667, 0.6667, 0.125], ["N", 0.3333, 1.0, 0.125], ["N", 0.1667, 0.1667, 0.125], ["N", 0.3333, 0.5, 0.125], ["N", 0.5, 0.8333, 0.125], ["N", 0.5, 0.3333, 0.125], ["N", 0.6667, 0.6667, 0.125], ["N", 0.8333, 1.0, 0.125], ["N", 0.6667, 0.1667, 0.125], ["N", 0.8333, 0.5, 0.125], ["N", 0.0, 0.8333, 0.125], ["N", 1.0, 0.3333, 0.125], ["Ga", 0.1667, 0.6667, 0.1669], ["Ga", 0.3333, 1.0, 0.1669], ["Ga", 0.1667, 0.1667, 0.1669], ["Ga", 0.3333, 0.5, 0.1669], ["Ga", 0.5, 0.8333, 0.1669], ["Ga", 0.5, 0.3333, 0.1669], ["Ga", 0.6667, 0.6667, 0.1669], ["Ga", 0.8333, 1.0, 0.1669], ["Ga", 0.6667, 0.1667, 0.1669], ["Ga", 0.8333, 0.5, 0.1669], ["Ga", 0.0, 0.8333, 0.1669], ["Ga", 1.0, 0.3333, 0.1669], ["N", 0.0, 0.5, 0.1806], ["N", 0.1667, 0.8333, 0.1806], ["N", 0.0, 0.0, 0.1806], ["N", 0.1667, 0.3333, 0.1806], ["N", 0.3333, 0.6667, 0.1806], ["N", 0.3333, 0.1667, 0.1806], ["N", 0.5, 0.5, 0.1806], ["N", 0.6667, 0.8333, 0.1806], ["N", 0.5, 0.0, 0.1806], ["N", 0.6667, 0.3333, 0.1806], ["N", 0.8333, 0.6667, 0.1806], ["N", 0.8333, 0.1667, 0.1806], ["Ga", 0.0, 0.5, 0.2226], ["Ga", 0.1667, 0.8333, 0.2226], ["Ga", 0.0, 0.0, 0.2226], ["Ga", 0.1667, 0.3333, 0.2226], ["Ga", 0.3333, 0.6667, 0.2226], ["Ga", 0.3333, 0.1667, 0.2226], ["Ga", 0.5, 0.5, 0.2226], ["Ga", 0.6667, 0.8333, 0.2226], ["Ga", 0.5, 0.0, 0.2226], ["Ga", 0.6667, 0.3333, 0.2226], ["Ga", 0.8333, 0.6667, 0.2226], ["Ga", 0.8333, 0.1667, 0.2226], ["N", 0.1667, 0.6667, 0.2363], ["N", 0.3333, 1.0, 0.2363], ["N", 0.1667, 0.1667, 0.2363], ["N", 0.3333, 0.5, 0.2363], ["N", 0.5, 0.8333, 0.2363], ["N", 0.5, 0.3333, 0.2363], ["N", 0.6667, 0.6667, 0.2363], ["N", 0.8333, 1.0, 0.2363], ["N", 0.6667, 0.1667, 0.2363], ["N", 0.8333, 0.5, 0.2363], ["N", 0.0, 0.8333, 0.2363], ["N", 1.0, 0.3333, 0.2363], ["H", 0.3333, 1.0, 0.2581], ["H", 0.1667, 0.1667, 0.2581], ["H", 0.3333, 0.5, 0.2581], ["H", 0.5, 0.8333, 0.2581], ["H", 0.6667, 0.6667, 0.2581], ["H", 0.6667, 0.1667, 0.2581], ["H", 0.8333, 0.5, 0.2581], ["H", 0.0, 0.8333, 0.2581], ["H", 1.0, 0.3333, 0.2581], ["N", 0.1433, 0.8152, 0.6435], ["Nb", 0.4826, 0.3294, 0.6634], ["O", 0.6691, 0.7937, 0.8606], ["O", 0.1604, 0.442, 0.9073], ["O", 0.4702, 0.3286, 0.7336], ["O", 0.9822, 0.6426, 0.9123], ["O", 0.9677, 0.4024, 0.8554], ["O", 0.99, 0.5247, 0.643], ["N", 0.0052, 0.426, 0.8006], ["N", 0.7695, 0.3089, 0.6962], ["O", 0.3145, 0.6733, 0.6385], ["N", 0.155, 0.3181, 0.9606], ["O", 0.0781, 0.6465, 0.8618], ["Hf", 0.0011, 0.8106, 0.9337], ["O", 0.7434, 0.2526, 0.7513], ["Nb", 0.1145, 0.0698, 0.8685], ["O", 0.6211, 0.5183, 0.8067], ["O", 0.6494, 0.4916, 0.686], ["Nb", 0.1645, 0.3652, 0.6793], ["O", 0.2886, 0.6218, 0.7903], ["O", 0.66, 0.843, 0.9592], ["Nb", 0.8151, 0.475, 0.9413], ["O", 0.0181, 0.5598, 0.7492], ["O", 0.9928, 0.4672, 0.9604], ["Nb", 0.6589, 0.1622, 0.6609], ["Nb", 0.4697, 0.7932, 0.782], ["Hf", 0.993, 0.7274, 0.7407], ["O", 0.6372, 0.8097, 0.8], ["O", 0.1599, 0.3454, 0.6404], ["N", 0.8052, 0.6032, 0.8584], ["O", 0.4834, 0.0925, 0.7343], ["Hf", 0.3286, 0.4565, 0.8818], ["Hf", 0.8343, 0.4357, 0.7771], ["O", 0.8339, 0.1242, 0.8096], ["Hf", 0.7696, 0.9432, 0.8331], ["O", 0.5224, 0.841, 0.7438], ["O", 0.6997, 0.0369, 0.6883], ["Nb", 0.851, 0.1968, 0.724], ["O", 0.7153, 0.3338, 0.8667], ["Hf", 0.1384, 0.4868, 0.7627], ["N", 0.6622, 0.3382, 0.9609], ["Nb", 0.1296, 0.5608, 0.8304], ["O", 0.3536, 0.3803, 0.6859], ["Hf", 0.8221, 0.9906, 0.9343], ["O", 0.3361, 0.8414, 0.6877], ["O", 0.354, 0.2108, 0.6378], ["O", 0.8298, 0.8225, 0.914], ["Hf", 0.5097, 0.3527, 0.9335], ["N", 0.1741, 0.8639, 0.9571], ["Nb", 0.0489, 0.833, 0.8083], ["O", 0.5031, 0.1575, 0.9109], ["Nb", 0.6183, 0.2915, 0.7258], ["O", 0.6685, 0.9949, 0.9131], ["O", 0.0037, 0.2968, 0.7461], ["Nb", 0.3224, 0.9659, 0.713], ["O", 0.8724, 0.8418, 0.8137], ["O", 0.5072, 0.0288, 0.6401], ["N", 0.5154, 0.4648, 0.8653], ["O", 0.9381, 0.0245, 0.86], ["Hf", 0.6611, 0.6796, 0.6632], ["O", 0.3233, 0.3075, 0.9131], ["O", 0.0048, 0.1592, 0.9159], ["O", 0.8005, 0.0249, 0.7385], ["Nb", 0.8555, 0.0447, 0.666], ["Hf", 0.3599, 0.9823, 0.9359], ["O", 0.5736, 0.6403, 0.7544], ["Hf", 0.6781, 0.1698, 0.8954], ["O", 0.4934, 0.1922, 0.6865], ["O", 0.4906, 0.9805, 0.9622], ["O", 0.981, 0.996, 0.6424], ["O", 0.3762, 0.8388, 0.913], ["Hf", 0.1733, 0.1664, 0.9386], ["N", 0.8096, 0.1565, 0.6401], ["O", 0.1391, 0.7281, 0.812], ["Nb", 0.1987, 0.689, 0.6639], ["O", 0.8336, 0.7806, 0.7454], ["Hf", 0.4516, 0.4919, 0.7251], ["O", 0.6758, 0.8358, 0.6398], ["O", 0.8555, 0.16, 0.9594], ["N", 0.9843, 0.1936, 0.6903], ["O", 0.2658, 0.5365, 0.8488], ["Nb", 0.8189, 0.2604, 0.8303], ["Hf", 0.0225, 0.8555, 0.6697], ["O", 0.4968, 0.4723, 0.9614], ["O", 0.8529, 0.3438, 0.9125], ["O", 0.8187, 0.8602, 0.6877], ["Hf", 0.7271, 0.6902, 0.7849], ["O", 0.2145, 0.2545, 0.8617], ["Hf", 0.6709, 0.6622, 0.888], ["O", 0.5238, 0.5102, 0.6391], ["O", 0.7333, 0.4734, 0.7449], ["O", 0.1444, 0.9742, 0.8387], ["N", 0.1486, 0.5187, 0.6871], ["O", 0.8959, 0.649, 0.7856], ["Nb", 0.9041, 0.5244, 0.8785], ["O", 0.8705, 0.6585, 0.9624], ["O", 0.0917, 0.9055, 0.7736], ["N", 0.9709, 0.6856, 0.696], ["Nb", 0.0356, 0.3444, 0.9359], ["O", 0.7159, 0.0989, 0.8578], ["N", 0.7143, 0.3281, 0.8115], ["Nb", 0.4832, 0.7731, 0.9317], ["O", 0.5524, 0.67, 0.6986], ["O", 0.2083, 0.8326, 0.7381], ["Hf", 0.8403, 0.5011, 0.6723], ["O", 0.3428, 0.1641, 0.9586], ["O", 0.4592, 0.9265, 0.7983], ["Hf", 0.6876, 0.8221, 0.727], ["O", 0.1401, 0.0013, 0.9069], ["N", 0.4851, 0.6367, 0.9069], ["O", 0.9934, 0.9847, 0.9592], ["N", 0.7012, 0.4964, 0.9142], ["O", 0.3627, 0.671, 0.9607], ["N", 0.6653, 0.3365, 0.643], ["Nb", 0.6429, 0.4452, 0.842], ["O", 0.1837, 0.9934, 0.6953], ["O", 0.8324, 0.6756, 0.6442], ["O", 0.2752, 0.4641, 0.7377]]}, "definitions": "The barrier for holes is the channel's valence edge less the insulator's, and that for electrons is the insulator's conduction edge less the channel's. By our own rule, the glass's valence edge passes over one filled level for every 20 anions, which in oxides usually puts it 0.2 to 0.7 eV under the highest, and with nitrogen can put it further. Its conduction edge passes over up to as many empty levels that are spread over fewer than ten atoms.", "run_times": ["r²SCAN and HSE06 on the channel's crystal (4 atoms): 11 s on 16 vCPUs (Intel Xeon).", "melt, quench and vibrations of the glass with PET-MAD, 6 runs (103 atoms): 875 to 1,107 s each on 4 vCPUs (Intel Xeon).", "r²SCAN relaxation of the glass in the DFT code, 6 runs (103 atoms): 410 to 1,751 s each on 16 vCPUs (AMD EPYC, Intel Xeon).", "levels of the glass in the DFT code, once with HSE06 and twice with dielectric-dependent PBE0, 6 runs (103 atoms): 524 to 1,019 s each on 16 vCPUs (Intel Xeon).", "melt and quench of the insulator on the channel with PET-MAD, 10 runs (286 atoms): 669 to 1,629 s each on 16 vCPUs (AMD EPYC, Intel Xeon).", "r²SCAN relaxation of the stack in the DFT code, 10 runs (376 atoms): 386 to 1,459 s each on 16 vCPUs (AMD EPYC, Intel Xeon)."]}